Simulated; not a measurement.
{"formula": "Ba2AuInO4", "space_group": "P4/mmm", "property": "lattice thermal conductivity", "of": {"temperature_K": 300}, "method": {"name": "harmonic phonons by finite displacements in r²SCAN", "program": "Our DFT code for the forces and phonopy 4.13 for the interpolation, with our own scripts for the force constants and sums", "known_error": "In our tests of r²SCAN, 11 of 136 crystals with a measured structure had an imaginary mode, and in 7 crystals whose lowest mode was at 20i to 73i cm⁻¹, VASP's lay within 9 cm⁻¹ of it."}, "notes": ["The values leave out spin–orbit coupling.", "The remaining notes are on the crystal's structure and ground state.", "The gap of an oxide of Zn, Cd, In or tetravalent Sn in r²SCAN is often half the real one."], "caution": "Some of these results are doubtful; see the notes after them.", "structure": {"cell": {"a": 4.158, "c": 8.535}, "sites": [["Ba", "2g", 0, 0, 0.2753], ["Au", "1c", 0.5, 0.5, 0], ["In", "1d", 0.5, 0.5, 0.5], ["O", "2e", 0, 0.5, 0.5], ["O", "2h", 0.5, 0.5, 0.2343]], "relaxed_in": "r²SCAN", "starting_structure": "a calculated one, made by putting other elements into a structure from the Materials Project or the Crystallography Open Database and relaxing it with the learned potential PET-OMat"}, "values": {"conductivity_W_per_m_K": null}, "ground_state": {"method": "r²SCAN", "program": "our DFT code", "energy_above_hull_meV_per_atom": 0, "magnetic_order": "none"}, "notes_on_the_results": {"notes": ["No conductivity was calculated, since the Boltzmann equation needs every phonon to be real.", "There are imaginary modes at 2 of the 7 wavevectors that were calculated. The lowest calculated mode is 61i cm⁻¹ at A. It has 100% of its kinetic energy on O, and moves the atoms mostly perpendicular to c. O moves furthest. So the crystal would distort at 0 K, unless zero-point motion prevents it. Heat can make such a structure stable, which harmonic phonons can't show."]}, "run_times": {"this_property": ["Our DFT code, r²SCAN single point, 11 runs (8 atoms, 144 k-points): 10 to 31 s each on 4 vCPUs (AMD EPYC), summing to 4.9 min.", "Our DFT code, r²SCAN single point, 27 runs: from 10 s (16 atoms, 72 k-points) to 30 s (32 atoms, 36 k-points) on 16 vCPUs (AMD EPYC), summing to 7.8 min.", "Our DFT code, r²SCAN DFPT permittivity and Born charges with their ground state (8 atoms, 100 k-points, further k-points of its own for the field's response): 40 s on 4 vCPUs (AMD EPYC).", "phonopy, phonon spectrum and thermal properties from given force constants (8 atoms): 3 s on 4 vCPUs (AMD EPYC).", "phonopy, phonon density of states from given force constants (8 atoms): 2 s on 4 vCPUs (AMD EPYC).", "Together these used 2.4 vCPU-hours."]}}